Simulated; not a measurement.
{"formula": "Fr2NaI", "space_group": "P4/mmm", "property": "electric field gradients and quadrupole couplings", "method": {"name": "r²SCAN+rVV10", "program": "dft", "known_error": "In our tests on 74 crystals, 83 quadrupole couplings of various elements lay typically 10% from the measured ones, and within 25% four times in five, though small ones can be far off."}, "notes": ["The gradients are for atoms at rest. Vzz is the tensor's principal value of largest size. A coupling is the size of eQVzz/h, for the isotope's tabulated quadrupole moment Q (Stone, IAEA, INDC(NDS)-0833, 2021).", "Spin–orbit coupling is left out, which can move the gradients at and beside I. In our tests it moved some heavy elements' by next to nothing, and Bi's in Bi₂Se₃ by over half.", "We haven't compared a gradient at Fr with measurement, so the known error doesn't cover it.", "The remaining notes are on the crystal's structure and ground state.", "Nearly all the compounds of Fr from which the hull is built are copies of like elements' compounds, so a missing competing phase is likelier than usual."], "caution": "Some of these results are doubtful; see the notes after them.", "structure": {"cell": {"a": 4.726, "c": 10.664}, "sites": [["Fr", "2g", 0, 0, 0.2905], ["Na", "1c", 0.5, 0.5, 0], ["I", "1d", 0.5, 0.5, 0.5]], "relaxed_in": "r²SCAN+rVV10", "starting_structure": "a guess, made by putting other elements into another crystal's structure, with its cell estimated from like compounds, by learned potentials and a fit to DFT's volumes"}, "values": {"sites": {"Fr": {"Vzz_1e21_V_per_m2": -5.78, "asymmetry": 0.0}, "Na": {"Vzz_1e21_V_per_m2": 0.41, "asymmetry": 0.0, "isotope": "23Na", "quadrupole_coupling_size_MHz": 1.02, "highest_NQR_line_MHz": 0.51}, "I": {"Vzz_1e21_V_per_m2": 2.49, "asymmetry": 0.0, "Vzz_axis": "along c", "isotope": "127I", "quadrupole_coupling_size_MHz": 41.4, "highest_NQR_line_MHz": 12.4}}}, "ground_state": {"method": "r²SCAN+rVV10", "program": "dft", "energy_above_hull_meV_per_atom": 59, "magnetic_order": "none"}, "notes_on_the_results": {"notes": ["By Löwdin's projections, I's p orbital along the axis of Vzz holds 1.91 electrons, and the two across it 1.92 each on average. These counts move charge from anions to cations, so they compare only between sites with like neighbours, and to about 0.03 electron. In our tests an imbalance of under 0.2 electron followed the gradient poorly.", "At Fr and Na, a coarser mesh of k-points may change the gradient by up to a quarter, or by 0.04 × 10²¹ V/m² where it is small."]}, "run_times": {"this_property": ["r²SCAN+rVV10 single point with electric field gradients, 2 runs (4 atoms): 18 s (1,620 k-points) and 41 s (4,332 k-points) on 16 vCPUs (Intel Xeon).", "r²SCAN+rVV10 single point (4 atoms, 968 k-points): 75 s on 4 vCPUs (Intel Xeon).", "Together these used 21 vCPU-minutes."]}}